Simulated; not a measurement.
{"formula": "Li3AlH6", "space_group": "R-3", "property": "surface energy and band edges", "of": {"face": "(2 1 -3 4)", "termination": "Li2H3, with Li2Al2H6 at 0.33 Å beneath it as cut"}, "method": {"name": "r²SCAN on a slab, with HSE06 for the band edges that are marked so", "program": "dft", "known_error": "In our tests on ten faces, ionisation energies were on average 0.4 eV off in HSE06 and 0.8 in r²SCAN, and up to 1.1 and 1.7 too low (MgO), and seven faces' affinities 0.3 and 0.4 eV off on average, and up to 0.9 and 1.2; the surface energy is untested."}, "notes": ["The band edges are the crystal's own, and leave out the face's states in the gap.", "The cut breaks 16.2 Li–H (1.89 to 2.08 Å) and 4.0 Al–H (1.73 to 1.74 Å) bonds per nm², for the two new faces together.", "The slab is bare and stoichiometric. A learned potential (PET-OMat) chose its cut and starting positions, from which r²SCAN relaxed it, with its middle held. A reconstruction may have been missed.", "The remaining notes are on the crystal's structure and ground state.", "The gap in r²SCAN is typically 20 to 30% too narrow, by our tests."], "caution": "Some of these results are doubtful; see the notes after them.", "values": {"surface_energy_J_per_m2": 0.53, "ionisation_energy_eV": 5.35, "electron_affinity_eV": 1.14, "ionisation_energy_hse06_eV": 5.73, "electron_affinity_hse06_eV": 1.02, "gap_at_face_eV": 3.63, "filled_surface_states_above_valence_top_eV": 0.34, "empty_surface_states_below_conduction_bottom_eV": 0.24, "tensile_surface_stress_averaged_over_directions_N_per_m": 0.3, "outer_atoms_move_out_from_slab_middle_A": {"H": {"least": -0.06, "greatest": 0.12}, "Li": -0.13}}, "structure": {"cell": {"a": 7.984, "c": 9.411}, "sites": [["Li", "18f", 0.0431, 0.2685, 0.2078], ["Al", "3a", 0, 0, 0], ["Al", "3b", 0, 0, 0.5], ["H", "18f", 0.0227, 0.1828, 0.8883], ["H", "18f", 0.027, 0.195, 0.4003]], "relaxed_in": "r²SCAN", "starting_structure": "a measured one, of the deuterated compound, from the Crystallography Open Database", "slab": {"atoms": 180, "thickness_A": 15.7, "surface_cell": {"a": 5.58, "b": 17.76, "gamma": 89.1}}}, "ground_state": {"method": "r²SCAN", "program": "dft", "energy_above_hull_meV_per_atom": 0, "magnetic_order": "none"}, "notes_on_the_results": {"notes": ["The lowest of the face's empty states lies only 1.38 eV under the vacuum level, and so may reach well outside the face."]}, "run_times": {"this_property": ["The learned potential PET-OMat, first guess at the structure, which DFT may not use (20 atoms): 10 s on 4 vCPUs (AMD EPYC).", "The learned potential PET-OMat, screening and relaxations of candidate slabs, 4 runs: from 87 s (at most 128 atoms, 1 face) to 11 min (at most 128 atoms, 13 faces) on 16 vCPUs, summing to 17 min.", "r²SCAN relaxation in a fixed cell (60 atoms, 9 k-points, cell with vacuum, 3 steps): 3 s on one H100 GPU.", "r²SCAN relaxation in a fixed cell (60 atoms, 9 k-points, cell with vacuum, 5 steps): 15 s on 16 vCPUs (AMD EPYC).", "r²SCAN single point (60 atoms, 12 k-points, cell with vacuum): 7 s on 16 vCPUs (AMD EPYC).", "r²SCAN single point, 3 runs: from 7 s (20 atoms, 84 k-points) to 29 s (60 atoms, 12 k-points, cell with vacuum) on 4 vCPUs, summing to 62 s.", "r²SCAN relaxation in a fixed cell, 4 runs (cell with vacuum): from 23 s (100 atoms, 9 k-points, 3 steps) to 80 s (180 atoms, 3 k-points, 7 steps) on 16 vCPUs (Intel Xeon), summing to 2.6 min.", "r²SCAN single point, 7 runs (cell with vacuum): from 7 s (60 atoms, 6 k-points) to 73 s (180 atoms, 8 k-points) on 16 vCPUs, summing to 3.1 min.", "r²SCAN single point (20 atoms, 112 k-points): 21 s on 4 vCPUs (Intel Xeon).", "r²SCAN single point with band energies, 3 runs (cell with vacuum): from 31 s (100 atoms, 12 k-points, bands at 29 k-points) to 2.5 min (180 atoms, 8 k-points, bands at 22 k-points) on 16 vCPUs (Intel Xeon), summing to 3.5 min.", "r²SCAN single point with band energies, 2 runs (20 atoms, bands at 1 k-point): 6 s (32 k-points) and 6 s (54 k-points) on 4 vCPUs (Intel Xeon).", "HSE06 single point with band energies (20 atoms, 32 k-points, bands at 3 k-points): 5 s on 16 vCPUs (AMD EPYC).", "HSE06 single point, 3 runs (cell with vacuum): from 39 s (60 atoms, 6 k-points) to 2.6 min (120 atoms, 3 k-points) on 16 vCPUs (Intel Xeon), summing to 5.2 min.", "Together these used 8.6 vCPU-hours and 3 s of an H100.", "These runs were for 3 cuts of its faces together."]}}